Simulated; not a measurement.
{"formula": "CsInSn2F8", "space_group": "P-1", "property": "Bader charges", "method": {"name": "r²SCAN, with Bader's analysis of the density", "program": "our DFT code", "known_error": "In our tests on over 100 crystals, our DFT code's and VASP's mean charges of an element differed by 0.01 e in the median, and by about 0.3 e at most, in perchlorates, where our DFT code's match a calculation with all the electrons."}, "notes": ["A Bader charge is not an oxidation state: in a salt it's usually smaller, and in an alloy it also counts how the atoms share the space.", "Our own script averages the atoms' charges, and gives any maximum of the density on a bond between two like atoms of a non-metal or metalloid to those atoms.", "The values leave out spin–orbit coupling.", "The remaining notes are on the crystal's structure and ground state.", "The gap of a halide in r²SCAN is typically 25 to 35% too narrow, by our tests."], "structure": {"cell": {"a": 4.983, "b": 5.34, "c": 8.565, "alpha": 82.55, "beta": 87.74, "gamma": 88.52}, "sites": [["Cs", "1a", 0, 0, 0], ["In", "1b", 0, 0, 0.5], ["Sn", "2i", 0.4794, 0.4807, 0.7302], ["F", "2i", 0.1923, 0.8027, 0.334], ["F", "2i", 0.2547, 0.8606, 0.6799], ["F", "2i", 0.2689, 0.305, 0.4411], ["F", "2i", 0.2715, 0.4127, 0.1109]], "relaxed_in": "r²SCAN", "starting_structure": "a calculated one from the Alexandria database"}, "values": {"mean_charges_e": {"Cs": 0.91, "In": 2.21, "Sn": 1.61, "F": -0.79}, "mean_basin_volumes_Å3": {"Cs": 36.1, "In": 11.4, "Sn": 23.8, "F": 16.1}}, "ground_state": {"method": "r²SCAN", "program": "our DFT code", "energy_above_hull_meV_per_atom": 41, "magnetic_order": "none"}, "run_times": {"this_property": ["Our DFT code, r²SCAN single point with Bader charges (12 atoms, 168 k-points): 15 s on 16 vCPUs (AMD EPYC)."]}}